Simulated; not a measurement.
{"formula": "Hf4MnRu3", "space_group": "Pmmm", "property": "Mössbauer parameters", "of": {"nucleus": "99Ru"}, "method": {"name": "r²SCAN", "program": "dft", "known_error": "In our tests its isomer shifts missed 11 measured ones by 0.06 mm/s on average, of a range of 1.9."}, "notes": ["The parameters are for atoms at rest. Velocities are for the γ ray of 89.4 keV. The coupling is eQVzz, for the excited level's tabulated quadrupole moment Q of +231 mb (Stone, IAEA, INDC(NDS)-0833, 2021). A site's number counts its element's sites in the structure's order.", "The hyperfine field rests on the calculated magnetic order, leaves out its orbital and dipolar parts, which can be as large, and isn't given as a value. In our tests on two oxides, with parallel spins, it was 0.9 and 2.9 times the measured one.", "The isomer shift is against Ru metal, from the density at the nucleus by a straight line that is fitted to the measured shifts of 11 sites. Four of those are complex ions, which we calculated in salts of our own choice. We haven't compared this nucleus's calculated couplings with measured ones.", "Spin–orbit coupling is left out, which can move the gradients at and beside Hf. In our tests it moved some heavy elements' by next to nothing, and Bi's in Bi₂Se₃ by over half.", "The gradients are those of the magnetic state, whose order, uneven filling of the orbitals or slight distortion can give a site a gradient or an asymmetry that the structure's symmetry forbids."], "caution": "The crystal's structure or ground state is in some doubt; see the notes after the results.", "values": {"sites": {"Ru1": {"isomer_shift_mm_per_s": -0.11, "quadrupole_coupling_mm_per_s": -0.08, "Vzz_1e21_V_per_m2": -0.98, "asymmetry": 0.08, "Vzz_axis": "along c", "contact_hyperfine_field_T": null}, "Ru2": {"isomer_shift_mm_per_s": -0.02, "quadrupole_coupling_mm_per_s": 0.11, "Vzz_1e21_V_per_m2": 1.39, "asymmetry": 0.25, "Vzz_axis": "along a", "contact_hyperfine_field_T": null}}, "mean_isomer_shift_mm_per_s": -0.05}, "structure": {"cell": {"a": 3.205, "b": 4.549, "c": 9.072}, "sites": [["Hf", "1a", 0, 0, 0], ["Hf", "1c", 0, 0, 0.5], ["Hf", "2r", 0, 0.5, 0.2432], ["Mn", "1f", 0.5, 0.5, 0], ["Ru", "1h", 0.5, 0.5, 0.5], ["Ru", "2s", 0.5, 0, 0.2501]], "relaxed_in": "r²SCAN", "starting_structure": "a calculated one from the Alexandria database"}, "ground_state": {"method": "r²SCAN", "program": "dft", "energy_above_hull_meV_per_atom": 37, "magnetic_order": "ferromagnetic", "kind_of_order_is_decided_in_this_method": false}, "notes_on_the_results": {"notes": ["At Ru1, a coarser mesh of k-points changes the quadrupole coupling by 0.01 mm/s.", "At Ru1 the calculation gives a contact hyperfine field of zero.", "At Ru2, a coarser mesh of k-points changes the quadrupole coupling by 0.01 mm/s.", "At Ru2 the calculation gives a contact hyperfine field of −0.9 T, counted as positive along the crystal's net spin moment.", "By Löwdin's projections, Ru1's d orbitals hold 7.43 electrons, and dxy + dx²−y² − (dxz + dyz)/2 − dz² is −0.01, with z along the axis of Vzz; Ru2's d orbitals hold 7.41 electrons, and dxy + dx²−y² − (dxz + dyz)/2 − dz² is 0.00, with z along the axis of Vzz. These counts move charge from anions to cations, so they compare only between sites with like neighbours, and to about 0.03 electron. A positive imbalance makes Vzz more positive, but uneven p orbitals, which aren't counted, often outweigh it.", "The remaining notes are on the crystal's structure and ground state.", "The magnetic order is undecided, since the lowest states are too close to rank with confidence. DFT often gives a metal weak moments that the real one lacks, so this one's may not be real."]}, "run_times": {"this_property": ["r²SCAN single point with electric field gradients, 2 runs (8 atoms, spin-polarised): 91 s (1,400 k-points) and 3.1 min (2,964 k-points) on 16 vCPUs (AMD EPYC).", "r²SCAN single point (8 atoms, 640 k-points, spin-polarised): 74 s on 16 vCPUs (AMD EPYC).", "Together these used 93 vCPU-minutes."]}}